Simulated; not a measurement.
{"material": "amorphous La₅₄Y₂₄Al₂₂ oxide", "nominal_atomic_percent": {"Al": 8.8, "La": 21.6, "O": 60.0, "Y": 9.6}, "how_its_cells_were_made": "The learned potential PET-MAD-S 1.6 cooled 6 melts of about 100 atoms (starting temperature 3800 to 4400 K) at 84 to 97 K/ps, with its pressure corrected to DFT's, to 45% of their starting temperature, and then to 300 K in a few ps. VASP, in r²SCAN+rVV10 without spin, then relaxed each glass's atoms and volume at 0 K. Springs kept the hot anions from pairing. So fast a quench leaves more disorder than a real glass has, and the composition may really crystallise or unmix.", "cell": "Number 3 of 6. One cell's values scatter about the glass's.", "atoms_in_the_cell": {"Al": 8, "La": 22, "O": 60, "Y": 10}, "structure": {"method": "A learned potential's quench, last relaxed in r²SCAN+rVV10 by our DFT code.", "cubic_cell_side_angstrom": 11.681, "positions_angstrom": {"Al": [[3.28, 4.33, 3.36], [3.64, 2.34, 9.1], [6.27, 4.23, 2.43], [6.25, 2.59, 8.13], [5.11, 8.76, 9.66], [7.82, 9.41, 4.14], [11.44, 7.98, 9.0], [3.73, 3.74, 6.49]], "La": [[8.15, 8.88, 7.43], [3.32, 8.1, 6.72], [11.25, 5.83, 0.14], [5.18, 10.24, 1.06], [1.1, 5.16, 5.32], [11.61, 2.64, 2.79], [2.15, 5.25, 8.92], [8.93, 5.84, 3.47], [2.8, 3.39, 0.33], [1.74, 7.8, 3.22], [2.36, 11.1, 9.27], [2.7, 11.32, 4.87], [5.67, 11.33, 6.9], [6.45, 5.7, 6.28], [8.6, 2.41, 5.25], [0.24, 2.36, 7.13], [9.59, 5.2, 8.12], [8.3, 7.78, 11.19], [5.06, 7.64, 3.52], [2.45, 8.11, 11.33], [5.34, 5.66, 10.63], [8.67, 0.29, 1.57]], "O": [[3.46, 10.49, 7.16], [5.03, 1.41, 8.63], [5.39, 7.59, 5.79], [3.63, 0.11, 2.16], [0.78, 6.85, 9.86], [1.27, 7.43, 5.79], [0.98, 4.12, 10.73], [9.28, 1.39, 11.08], [8.58, 4.7, 5.84], [10.27, 3.03, 8.94], [7.23, 10.11, 5.64], [10.31, 3.68, 0.86], [0.81, 0.13, 6.21], [3.99, 7.43, 9.17], [3.26, 5.42, 6.81], [11.6, 0.53, 9.35], [2.61, 1.55, 10.24], [0.71, 9.38, 8.53], [9.26, 5.53, 10.52], [6.48, 5.64, 3.48], [5.43, 3.64, 6.97], [6.39, 0.42, 1.59], [11.25, 3.25, 5.07], [9.97, 1.11, 6.76], [9.1, 10.27, 3.29], [7.34, 3.25, 9.35], [3.25, 6.02, 3.78], [11.13, 6.31, 3.97], [3.26, 9.09, 4.53], [9.37, 7.03, 1.47], [7.05, 2.88, 3.28], [8.58, 7.8, 4.65], [9.7, 1.33, 3.49], [10.41, 7.46, 7.66], [10.07, 9.89, 6.01], [4.81, 0.61, 4.96], [0.34, 4.78, 7.46], [6.15, 9.48, 8.48], [3.51, 8.63, 1.68], [4.08, 3.86, 9.84], [3.18, 3.42, 4.86], [0.02, 9.32, 3.76], [0.55, 7.76, 1.18], [9.22, 10.7, 8.84], [7.32, 1.55, 7.19], [0.92, 0.53, 3.41], [1.78, 4.11, 2.47], [7.57, 6.58, 8.07], [1.3, 10.28, 11.2], [4.06, 9.91, 10.52], [6.78, 4.56, 0.75], [1.04, 1.81, 0.82], [10.38, 8.4, 10.34], [5.96, 7.99, 11.04], [11.0, 11.02, 1.24], [6.56, 9.23, 2.87], [3.37, 5.8, 11.6], [2.73, 2.81, 7.64], [8.81, 9.83, 0.37], [4.56, 3.63, 2.34]], "Y": [[11.08, 10.87, 7.57], [10.64, 10.55, 10.75], [1.52, 11.51, 1.39], [10.39, 8.98, 1.95], [10.82, 11.31, 4.42], [8.44, 3.63, 11.27], [11.44, 2.28, 10.77], [10.87, 7.99, 5.46], [5.2, 1.46, 3.05], [8.91, 1.26, 8.78]]}}, "density": {"method": "The volume that VASP's r²SCAN+rVV10 gave after the learned potential's quench.", "known_error": "It was 4% from the measured density (root mean square) in 45 oxide glasses and dense films.", "g_per_cm3": 5.33}, "thermal_conductivity": {"method": "Calculated by the harmonic theory of Allen and Feldman, in r²SCAN+rVV10 without spin, by our plane-wave PAW DFT code. That relaxed the cell's atoms again at its volume, to 0.003 eV/Å, and found its force constants by perturbation theory, at 500 eV and Γ. They were interpolated to 4×4×4 wavevectors, with the long-ranged forces of the Born charges. A mode's diffusivity sums its couplings to the others by the heat flux, and we gave that sum's delta function a Gaussian's standard deviation of 0.93 meV, which is four spacings of the lower half of the modes. The modes have Bose–Einstein statistics, and the structure is frozen at every temperature. Anharmonicity, the long free paths of sound waves, any electrons' heat and a film's interfaces are left out.", "known_error": "It usually reads low, and it failed its check on films. For about 55 bulk oxide glasses at room temperature, it gave a median 0.8 of the measured value, and 0.65 to 1.1 for eight in ten. About a quarter of those were measured as diffusivities, which we multiplied by our own heat capacities. For 19 oxide and nitride films the median was 0.8 too, but that range was 0.5 to 1.6, and it predicted the changes between one laboratory's films no better than assuming none. In–Zn and In–Ga–Zn oxides read 0.45 to 0.75, and no oxide of Hf or Zr could be checked. Other temperatures are nearly unchecked, and the cold values can be much lower still, as Si₃N₄'s was at 100 K.", "at_300_k_w_per_m_k": 0.697, "along_x_y_and_z_at_300_k_w_per_m_k": [0.67, 0.689, 0.731], "by_temperature_w_per_m_k": {"100 K": 0.393, "150 K": 0.521, "200 K": 0.605, "250 K": 0.66, "300 K": 0.697, "400 K": 0.74, "500 K": 0.763, "600 K": 0.777}}, "dielectric_response": {"method": "Perturbation theory in r²SCAN+rVV10 by our DFT code, on a shifted 2×2×2 mesh, with the ions' part from the harmonic modes at Γ. One soft mode can dominate that part in a cell.", "known_error": "These weren't themselves checked against measurements. In 356 oxide cells both constants were a median 2% above those of a method in VASP, whose static constant erred by about 25% against measured oxides. That one was 1.6 to 1.8 times too high for five of nine films with much La or Zr, and only 0.4 to 0.6 of the four highest measured constants, those of Nb₂O₅, SrTa₂O₆, LaLuO₃ and a bismuth borate.", "electronic_dielectric_constant": 3.81, "static_dielectric_constant": 18.6, "mean_born_charges_e": {"Al": 2.66, "La": 3.99, "O": -2.41, "Y": 3.59}}, "run_times": ["r²SCAN+rVV10 relaxation, perturbation theory with a field and Allen–Feldman sums in our DFT code (100 atoms): 632 s on 16 vCPUs (AMD EPYC)."]}